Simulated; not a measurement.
{"formula": "MnAl2I6Br2", "space_group": "C2/m", "property": "band gap", "method": {"name": "HSE06, without phonons or spin–orbit coupling, but for the values that name the coupling", "program": "dft", "known_error": "We have no test on such magnets, and in our tests on 44 magnetic insulators of 3d metals HSE06 missed the measured gap by 0.7 eV on average."}, "notes": ["Whether the gap is direct is judged in the zone of the magnetic cell, which is twice as large as the crystal's primitive cell and folds its bands.", "Excitations within a partly filled d shell can absorb light far below this gap.", "That is with the moments along c, and is only an estimate, since a magnet's band edges may be other states in the two methods.", "The remaining notes are on the crystal's structure and ground state.", "r²SCAN+U+rVV10 can choose the wrong magnetic order, or give one to a crystal that really has none."], "structure": {"cell": {"a": 12.924, "b": 9.865, "c": 6.843, "beta": 99.04}, "sites": [["Mn", "2a", 0, 0, 0], ["Al", "4i", 0.1983, 0, 0.6706], ["I", "4i", 0.1944, 0, 0.2956], ["I", "8j", 0.0975, 0.2031, 0.7827], ["Br", "4i", 0.3708, 0, 0.8047]], "relaxed_in": "r²SCAN+U+rVV10 (U = 1.7 eV on Mn)", "starting_structure": "a calculated one from the Open Quantum Materials Database"}, "values": {"band_gap_eV": 3.78, "gap_type": "indirect", "least_direct_gap_eV": 3.94, "band_gap_with_spin_orbit_eV": 3.69, "sizes_of_the_largest_moments_within_atomic_spheres_μB": {"Mn": 4.62}}, "ground_state": {"method": "r²SCAN+U+rVV10", "program": "dft", "energy_above_hull_meV_per_atom": 16, "band_gap_eV": 3.23, "band_gap_with_spin_orbit_eV": 3.14, "magnetic_order": "antiferromagnetic"}, "notes_on_the_results": {"notes": ["The gap with spin–orbit coupling is HSE06's, less the 0.09 eV that the coupling takes from the gap in r²SCAN+U+rVV10 on this structure."]}, "run_times": {"this_property": ["HSE06 single point (22 atoms, 2×2×2 k-mesh, spin-polarised): 32 s on 32 vCPUs (Intel Xeon)."]}}